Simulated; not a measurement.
{"formula": "PdGe", "space_group": "Pnma", "property": "Raman spectrum", "method": {"name": "harmonic modes at Γ, from force constants by perturbation theory in r²SCAN", "program": "The DFT code, with our own scripts for the modes and their symmetries", "known_error": "In our tests on 8 metals, half of 23 measured Raman lines were met within 2.1%, but three were 13 to 15% off."}, "notes": ["The lines' areas aren't calculated.", "The k-points can move a metal's low modes far: in our tests a denser mesh raised one by half in one metal, and made a large imaginary one real in another."], "caution": "Some of these results are doubtful; see the notes after them.", "values": {"lines_allowed_by_symmetry": 12, "strongest_line_cm-1": null, "strongest_line_percent_of_area": null, "strongest_line_efficiency_1e-9_per_cm_per_sr": null, "total_efficiency_1e-9_per_cm_per_sr": null, "lines": [{"frequency_cm-1": 86, "symmetry": "B1g", "kinetic_energy_and_motion": "Pd 59%, Ge 41%"}, {"frequency_cm-1": 110, "symmetry": "B3g", "kinetic_energy_and_motion": "Pd 74%, Ge 26%"}, {"frequency_cm-1": 112, "symmetry": "Ag", "kinetic_energy_and_motion": "Pd 94%"}, {"frequency_cm-1": 122, "symmetry": "Ag", "kinetic_energy_and_motion": "Pd 57%, Ge 43%"}, {"frequency_cm-1": 135, "symmetry": "B2g", "kinetic_energy_and_motion": "Pd 51%, Ge 49%"}, {"frequency_cm-1": 156, "symmetry": "Ag", "kinetic_energy_and_motion": "Ge 89%"}, {"frequency_cm-1": 159, "symmetry": "B2g", "kinetic_energy_and_motion": "Pd 93%"}, {"frequency_cm-1": 169, "symmetry": "B3g", "kinetic_energy_and_motion": "Ge 74%, Pd 26%"}, {"frequency_cm-1": 184, "symmetry": "B1g", "kinetic_energy_and_motion": "Ge 59%, Pd 41%; stretches Pd–Ge"}, {"frequency_cm-1": 189, "symmetry": "B2g", "kinetic_energy_and_motion": "Ge 61%, Pd 39%; stretches Pd–Ge"}, {"frequency_cm-1": 211, "symmetry": "Ag", "kinetic_energy_and_motion": "Ge 62%, Pd 38%; stretches Pd–Ge"}, {"frequency_cm-1": 237, "symmetry": "B2g", "kinetic_energy_and_motion": "Ge 84%, Pd 16%; stretches Pd–Ge"}], "optical_modes_by_where_symmetry_allows_them": {"Raman": "4Ag + 2B1g + 4B2g + 2B3g", "infrared": "3B1u + B2u + 3B3u", "neither Raman nor infrared": "2Au"}}, "structure": {"cell": {"a": 5.764, "b": 3.572, "c": 6.27}, "sites": [["Pd", "4c", 0.0032, 0.25, 0.191], ["Ge", "4c", 0.1853, 0.25, 0.5786]], "relaxed_in": "r²SCAN", "starting_structure": "a measured one from the Crystallography Open Database"}, "ground_state": {"method": "r²SCAN", "program": "dft", "energy_above_hull_meV_per_atom": 0, "magnetic_order": "none"}, "notes_on_the_results": {"notes": ["In r²SCAN the crystal has no gap, so any laser would be in resonance.", "A separate calculation of its harmonic spectrum, by frozen waves, found no imaginary mode at its own wavevectors."]}, "run_times": {"this_property": ["r²SCAN DFPT Γ-point phonons with their ground state (8 atoms, 672 k-points): 9.7 min on 16 vCPUs (AMD EPYC)."]}}